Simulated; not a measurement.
{"formula": "Rb4FeS4", "space_group": "P4_2/nmc", "property": "Bader charges", "method": {"name": "r²SCAN+rVV10, with Bader's analysis of the density", "program": "our DFT code", "known_error": "In our tests on over 100 crystals, our DFT code's and VASP's mean charges of an element differed by 0.01 e in the median, and by about 0.3 e at most, in perchlorates, where our DFT code's match a calculation with all the electrons."}, "notes": ["A Bader charge is not an oxidation state: in a salt it's usually smaller, and in an alloy it also counts how the atoms share the space.", "Our own script averages the atoms' charges, and gives any maximum of the density on a bond between two like atoms of a non-metal or metalloid to those atoms.", "The remaining notes are on the crystal's structure and ground state.", "r²SCAN+rVV10 can choose the wrong magnetic order, or give one to a crystal that really has none."], "caution": "The crystal's structure or ground state is in some doubt; see the notes after the results.", "structure": {"origin_choice": 2, "cell": {"a": 9.16, "c": 6.708}, "sites": [["Rb", "8g", 0.25, 0.0252, 0.597], ["Fe", "2a", 0.75, 0.25, 0.75], ["S", "8g", 0.25, 0.5411, 0.0871]], "relaxed_in": "r²SCAN+rVV10", "starting_structure": "a calculated one from the Alexandria database"}, "values": {"mean_charges_e": {"Rb": 0.8, "Fe": 1.13, "S": -1.09}, "mean_basin_volumes_Å3": {"Rb": 29.4, "Fe": 10.8, "S": 37.9}}, "ground_state": {"method": "r²SCAN+rVV10", "program": "our DFT code", "energy_above_hull_meV_per_atom": 69, "magnetic_order": "ferromagnetic"}, "notes_on_the_results": {"notes": ["The remaining notes are on the crystal's structure and ground state.", "Calculated moments can open a gap as narrow as this crystal's in one that is really a metal, as r²SCAN's do in TaSe₂, though a real gap may also be wider."]}, "run_times": {"this_property": ["Our DFT code, r²SCAN+rVV10 single point with Bader charges (18 atoms, 96 k-points, spin-polarised): 52 s on 16 vCPUs (Intel Xeon)."]}}